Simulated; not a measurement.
{"formula": "Y3Co4Al4", "space_group": "I-43m", "property": "altermagnetism and spin splitting", "method": {"name": "r²SCAN", "program": "dft", "known_error": "Its classing of a given order agreed with a second analysis for all 137 antiferromagnets in our tests, so it is as sure as the calculated order and structure."}, "notes": ["The remaining notes are on the crystal's structure and ground state.", "r²SCAN puts the magnetic metals Cr, Fe and Co too low in energy beside many of their compounds, so one that has been made can seem unstable, most of all where that element is among its competing phases."], "caution": "The crystal's structure or ground state is in some doubt; see the notes after the results.", "structure": {"cell": {"a": 7.281}, "sites": [["Y", "6b", 0, 0.5, 0.5], ["Co", "8c", 0.1203, 0.1203, 0.1203], ["Al", "8c", 0.3028, 0.3028, 0.3028]], "relaxed_in": "r²SCAN", "starting_structure": "a calculated one from the Alexandria database"}, "values": {"is_altermagnet": false, "largest_spin_moment_within_a_sphere_μB": 0.91}, "ground_state": {"method": "r²SCAN", "program": "dft", "energy_above_hull_meV_per_atom": 67, "magnetic_order": "antiferromagnetic"}, "notes_on_the_results": {"notes": ["In the calculated order, spins are opposed in 2/3 of the Co–Co pairs at 2.48 Å. The real crystal's pattern can be another.", "It isn't an altermagnet, since a translation takes one spin's atoms to the other's, which makes the two spins' bands the same at every k-point. None of the orders that were searched is one.", "The remaining notes are on the crystal's structure and ground state.", "DFT often gives a metal weak moments that the real one lacks, so this one's may not be real.", "In its magnetic order, a distortion strains the crystal by up to 0.7% and shifts atoms by up to 0.03 Å, which is averaged out in the structure that is given."]}}